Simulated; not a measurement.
{"formula": "MnBAsO", "space_group": "Pmc2_1", "property": "magnetic ground state among collinear orders", "method": {"name": "r²SCAN", "program": "dft", "known_error": "On metals of V to Ni other than oxides and halides in our tests, it told rightly whether a magnet has a net moment or is an antiferromagnet in 82 of 96, made strong magnets' net moments 14% too large on average, and gave moments to 13 of 22 that have no magnetic order. Its competing phases and elements may have used any of our builds. Put on one zero, their energies agreed within 0.13 meV per atom in nine of ten, but about one magnetic run in fifty ended in another state."}, "notes": ["The moments are spins alone, and a site's is that within a sphere whose radius is about 0.4 of its atom's shortest bond.", "Plain r²SCAN's moments in the antiferromagnetic metals that we tested were about right where the measured ones are large, but 1 to 2 μB too high where those are about 2 μB or less. Plain r²SCAN also gives moments, small or large, to many metals that have no magnetic order."], "caution": "Some of these results are doubtful; see the notes after them.", "structure": {"cell": {"a": 3.462, "b": 7.593, "c": 4.497}, "sites": [["Mn", "2a", 0, 0.1019, 0], ["B", "2b", 0.5, 0.4133, 0.4119], ["As", "2a", 0, 0.2368, 0.5023], ["O", "2b", 0.5, 0.4422, 0.1019]], "relaxed_in": "r²SCAN", "starting_structure": "a calculated one from the Open Quantum Materials Database"}, "values": {"magnetic_order": "antiferromagnetic", "kind_of_order_is_decided_in_this_method": true, "net_moment_μB_per_formula_unit": 0.0, "site_moments_μB": {"Mn": [3.99, -3.99], "As": [0.04, -0.04]}, "list_of_orders": [{"order": "the ground state's order (spins opposed in all of the Mn–Mn pairs at 2.73 Å, all at 3.46 Å and none at 6.45 Å)", "energy_meV_per_magnetic_atom": -356}, {"order": "spins opposed in all of the Mn–Mn pairs at 2.73 Å, all at 3.46 Å and all at 6.45 Å", "energy_meV_per_magnetic_atom": -350}, {"order": "spins opposed in all of the Mn–Mn pairs at 2.73 Å, none at 3.46 Å and all at 6.45 Å", "energy_meV_per_magnetic_atom": -291}, {"order": "spins opposed in half of the Mn–Mn pairs at 2.73 Å, none at 3.46 Å and half at 6.45 Å", "energy_meV_per_magnetic_atom": -154}, {"order": "parallel spins", "energy_meV_per_magnetic_atom": 0}]}, "ground_state": {"method": "r²SCAN", "program": "dft", "energy_above_hull_meV_per_atom": 428}, "notes_on_the_results": {"notes": ["By their coarse meshes of k-points, the list's energies can be several meV off.", "The crystal's relaxation moved far from the starting structure.", "Spins are opposed in all of the Mn–Mn pairs at 2.73 Å and in all at 3.46 Å. The spins form alternating (112) layers, 1.8 Å apart.", "This is the lowest state found from 24 collinear starts. The list's distances and energies, per Mn, are from rougher runs with fewer k-points, on one structure close to the final one. With the two compared states relaxed and with the full k-points, this state lies 343 meV per Mn below parallel spins. The list leaves out further states, from −62 up.", "The ground state's bands, in r²SCAN, touch or overlap only slightly, and that functional can close a real gap."]}}